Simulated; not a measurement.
{"material": "amorphous SiO₂/largely crystalline HfO₂ with an oxide layer of 75% Mg and 25% Ca", "family": "dipole layers between amorphous silica and largely crystalline hafnia", "design": {"dopant": "Mg", "codopant": "Ca", "share": 25}, "added_cations_1e14_per_cm2": {"Ca": 1.81, "Mg": 5.44}, "method": "Learned potentials made this structure. NEP89 quenched the two films, and PET-MAD relaxed them, and then, with every mass set to 25 u, melted the middle of the stack at 5000 K, held it at 3200 K for 4.5 ps, cooled it to 1400 K in 9 ps and then to 100 K, and relaxed it. r²SCAN at 500 eV (PAW, Γ point, dipole correction) then relaxed it for up to 12 steps, towards 0.12 eV/Å. Atoms tagged 0 stayed where the potentials put them, and those tagged 2 moved as one body. The undoped stacks' and crystalline oxides' values were calculated beforehand in the DFT code, with the same PAW files. A threshold shift is the vacuum step of a blank, which is the same stack with a layer of HfO₂, less this stack's.", "check_against_measurements": "This method missed its check: for six elements, differences between mean shifts were 0.32 V off, where 0.25 was allowed and predicting no change gives 0.44. That supports a large change's direction, and not its size. The other quantities are unchecked. No measured shift was compared for Ca.", "limits": "There is no silicon channel, gate metal or fixed charge, and the layer was put at the interface by hand. The potentials have no explicit long-range electrostatics. PET-MAD's energies favour large dipoles more than r²SCAN's do, so it probably exaggerates differences between layers. The slab's free faces can set its gap. The melt's height is fixed by an assumed volume for each oxide, which the added thickness mostly repeats.", "note": "This is one small glass. Its step scatters from glass to glass by 0.6 to 1.2 V, depending on the layer, so only the mean of many is a prediction. A state's shares are as the DFT code divides it among the atoms, and another division would give other shares.", "zero_of_the_shifts": "The blank only adds HfO₂ to HfO₂, which should shift nothing, yet its vacuum step lies 0.26 ± 0.05 V from that of the stack with no layer, for an unknown cause. So the zero of these shifts is unsure by about that much, and those from the blank were mostly more negative than the measured ones.", "threshold_shift_of_all_cells_V": {"mean": -0.391, "standard_error": 0.074, "cells": 128, "mean_from_the_stack_with_no_layer": -0.126}, "r2SCAN": {"vacuum_step_hafnia_less_silica_eV": -0.976, "slab_gap_eV": 4.281, "highest_filled_state_shares": {"Si": 0.0, "O": 0.95, "Hf": 0.04, "Mg": 0.01, "Ca": 0.0}, "lowest_empty_state_shares": {"Si": 0.0, "O": 0.39, "Hf": 0.59, "Mg": 0.01, "Ca": 0.0}, "threshold_shift_V": -1.329, "largest_force_left_eV_per_angstrom": 0.118, "dopants": {"Ca": {"effective_coordination_number": 5.76, "oxygen_bond_angstrom": 2.389, "share_of_its_oxygens_on_Si": 0.42, "share_of_its_oxygens_on_Hf": 0.92}, "Mg": {"effective_coordination_number": 4.16, "oxygen_bond_angstrom": 1.986, "share_of_its_oxygens_on_Si": 0.38, "share_of_its_oxygens_on_Hf": 0.88}}, "Si_O_Si_bridges": 41, "oxygens_on_one_Si": 14, "O_O_bonds": 0}, "structure_from_the_learned_potentials": {"cell_angstrom": [10.5, 10.5, 28.0], "elements": "Si O Si Si Si O O Si O O Si O O O O O Si O Si O O O O Si O Si Si O O O O Si O O O Si Si Si O O O Si Si Si Si O Si O O O O O O Si O O Si O O O O O O O O O Si O O Si O O Hf Hf O O O O Hf O Hf O O O O O O O Hf O O O O Hf Hf O O O Hf Hf O O Hf Hf O O O Hf O O O O O O O Hf Hf O Hf O O O O O O O O Hf O Hf O Hf Hf O O Hf O Hf O Hf O Hf Hf O O O Mg O O Mg O Mg Mg O Ca Ca Mg Mg O O", "tags": "0001010000011000011101010110001101000011101101101010110000110100111010112122212111221112112122221221222122112211222122111122111212112112212211111111111111111111", "positions_angstrom": [[4.517, 4.554, 6.068], [3.075, 4.313, 6.762], [4.161, 9.939, 6.086], [3.894, 5.007, 13.269], [8.043, 7.101, 6.151], [4.34, 0.427, 10.072], [4.951, 3.144, 5.412], [3.866, 0.668, 8.566], [1.1, 3.578, 8.428], [8.564, 9.489, 8.517], [5.426, 1.963, 6.429], [10.139, 9.767, 10.618], [8.07, 3.046, 11.567], [9.339, 2.092, 8.157], [1.422, 2.11, 6.321], [8.844, 5.83, 5.555], [1.598, 0.598, 6.902], [3.818, 5.97, 14.606], [4.533, 9.744, 11.194], [8.235, 7.934, 10.663], [9.036, 8.365, 6.213], [2.823, 6.209, 9.692], [6.899, 2.22, 6.994], [5.809, 2.732, 14.276], [2.257, 0.732, 8.38], [4.177, 6.59, 10.414], [9.374, 8.627, 9.679], [7.51, 6.721, 7.649], [4.508, 1.939, 7.783], [8.569, 0.456, 6.26], [8.829, 5.67, 12.014], [8.635, 7.281, 12.085], [5.689, 4.797, 7.175], [0.471, 5.818, 14.27], [2.621, 10.382, 5.866], [6.006, 6.187, 7.948], [9.541, 4.578, 6.27], [8.461, 1.982, 6.775], [6.042, 9.971, 11.766], [5.525, 6.156, 9.516], [10.363, 7.507, 9.159], [9.264, 9.726, 7.05], [0.834, 4.252, 13.959], [3.668, 1.14, 15.9], [1.624, 3.633, 6.876], [3.457, 10.151, 12.331], [10.078, 9.703, 12.244], [5.227, 0.574, 5.614], [4.162, 5.828, 11.899], [0.638, 4.596, 6.011], [10.363, 3.691, 12.788], [5.017, 7.252, 7.227], [10.006, 8.077, 12.601], [2.385, 9.904, 13.508], [9.304, 4.631, 7.904], [4.519, 5.859, 5.077], [5.155, 7.275, 5.6], [0.322, 10.137, 7.094], [5.178, 4.007, 13.439], [4.325, 8.217, 10.704], [6.736, 7.377, 5.216], [0.414, 3.43, 15.31], [4.384, 8.617, 5.179], [4.37, 9.854, 7.725], [7.645, 7.699, 13.302], [10.056, 4.1, 10.265], [9.222, 4.1, 11.709], [8.979, 3.137, 5.754], [2.401, 8.353, 13.89], [10.008, 3.449, 8.789], [0.877, 10.325, 12.992], [6.27, 1.469, 13.39], [3.684, 2.931, 21.402], [2.07, 6.787, 18.472], [8.927, 1.52, 20.917], [3.686, 1.559, 22.877], [1.936, 4.049, 21.1], [3.8, 0.194, 19.146], [0.185, 2.934, 21.398], [1.73, 5.352, 16.717], [5.297, 1.487, 18.799], [3.076, 7.544, 16.765], [5.432, 1.52, 20.916], [3.682, 6.818, 22.848], [4.434, 2.352, 15.112], [8.967, 5.501, 17.005], [0.506, 5.407, 18.863], [1.939, 9.305, 21.088], [5.426, 6.653, 18.771], [3.646, 7.904, 19.289], [7.184, 4.379, 22.921], [8.5, 8.235, 17.133], [3.681, 4.376, 22.923], [0.187, 8.189, 21.369], [5.432, 5.527, 22.486], [8.933, 4.046, 21.106], [0.049, 0.279, 19.138], [3.69, 9.615, 22.907], [8.937, 0.264, 22.494], [10.487, 9.386, 17.504], [5.432, 4.047, 21.11], [0.186, 4.379, 22.915], [7.187, 8.185, 21.373], [1.904, 6.987, 15.204], [0.183, 6.819, 22.84], [5.43, 6.774, 20.894], [2.689, 1.923, 16.947], [8.77, 6.779, 18.737], [5.441, 9.303, 21.091], [1.936, 6.778, 20.89], [2.416, 4.221, 13.422], [3.516, 2.712, 19.35], [7.181, 1.561, 22.878], [0.188, 9.616, 22.907], [0.186, 1.56, 22.868], [8.862, 1.396, 18.706], [3.688, 8.186, 21.37], [7.181, 6.819, 22.849], [7.049, 4.063, 17.449], [0.4, 8.008, 16.029], [7.04, 3.182, 15.282], [7.183, 5.424, 18.952], [8.928, 6.775, 20.891], [7.191, 9.616, 22.912], [5.686, 5.608, 16.886], [3.539, 5.431, 18.724], [0.609, 2.827, 18.778], [1.936, 5.527, 22.479], [0.091, 7.964, 19.031], [7.182, 2.932, 21.404], [8.826, 2.903, 17.264], [6.906, 9.497, 16.832], [8.934, 5.526, 22.481], [1.887, 9.9, 17.556], [7.187, 7.89, 19.326], [5.439, 0.264, 22.495], [1.94, 1.522, 20.915], [0.044, 4.203, 17.212], [8.936, 9.304, 21.089], [1.94, 0.265, 22.492], [7.228, 2.716, 19.276], [2.01, 1.072, 18.782], [6.865, 9.634, 13.616], [5.487, 8.203, 17.478], [7.551, 0.072, 15.241], [8.669, 10.432, 12.685], [7.376, 1.322, 11.817], [5.422, 2.978, 17.504], [9.35, 0.432, 16.927], [8.516, 1.758, 15.596], [2.83, 0.289, 14.799], [1.008, 6.062, 9.42], [2.152, 4.102, 19.181], [5.937, 8.644, 15.037], [9.085, 6.954, 15.177], [3.793, 4.212, 16.561], [4.943, 7.152, 15.791], [3.776, 9.24, 17.777], [7.068, 0.331, 18.385], [4.794, 0.274, 16.744]]}, "structure_after_r2SCAN": {"cell_angstrom": [10.5, 10.5, 28.0], "elements": "Si O Si Si Si O O Si O O Si O O O O O Si O Si O O O O Si O Si Si O O O O Si O O O Si Si Si O O O Si Si Si Si O Si O O O O O O Si O O Si O O O O O O O O O Si O O Si O O Hf Hf O O O O Hf O Hf O O O O O O O Hf O O O O Hf Hf O O O Hf Hf O O Hf Hf O O O Hf O O O O O O O Hf Hf O Hf O O O O O O O O Hf O Hf O Hf Hf O O Hf O Hf O Hf O Hf Hf O O O Mg O O Mg O Mg Mg O Ca Ca Mg Mg O O", "tags": "0001010000011000011101010110001101000011101101101010110000110100111010112122212111221112112122221221222122112211222122111122111212112112212211111111111111111111", "positions_angstrom": [[4.517, 4.554, 6.068], [3.075, 4.313, 6.762], [4.161, 9.939, 6.086], [3.915, 4.886, 13.212], [8.043, 7.101, 6.151], [4.35, 0.402, 10.062], [4.951, 3.144, 5.412], [3.866, 0.668, 8.566], [1.1, 3.578, 8.428], [8.564, 9.489, 8.517], [5.426, 1.963, 6.429], [10.181, 9.68, 10.572], [8.063, 2.965, 11.547], [9.339, 2.092, 8.157], [1.422, 2.11, 6.321], [8.844, 5.83, 5.555], [1.598, 0.598, 6.902], [3.836, 5.825, 14.559], [4.614, 9.704, 11.157], [8.297, 7.816, 10.599], [9.036, 8.365, 6.213], [2.851, 6.219, 9.677], [6.899, 2.22, 6.994], [5.826, 2.614, 14.21], [2.257, 0.732, 8.38], [4.208, 6.557, 10.412], [9.396, 8.571, 9.624], [7.51, 6.721, 7.649], [4.508, 1.939, 7.783], [8.569, 0.456, 6.26], [8.838, 5.578, 12.022], [8.681, 7.192, 12.039], [5.689, 4.797, 7.175], [0.509, 5.698, 14.202], [2.621, 10.382, 5.866], [6.006, 6.187, 7.948], [9.541, 4.578, 6.27], [8.461, 1.982, 6.775], [6.15, 9.917, 11.653], [5.547, 6.121, 9.51], [10.383, 7.496, 9.011], [9.264, 9.726, 7.05], [0.868, 4.13, 13.904], [3.698, 1.02, 15.843], [1.624, 3.633, 6.876], [3.585, 10.082, 12.345], [10.139, 9.6, 12.196], [5.227, 0.574, 5.614], [4.19, 5.755, 11.869], [0.638, 4.596, 6.011], [10.371, 3.569, 12.758], [5.017, 7.252, 7.227], [10.072, 7.968, 12.52], [2.455, 9.786, 13.458], [9.304, 4.631, 7.904], [4.519, 5.859, 5.077], [5.155, 7.275, 5.6], [0.322, 10.137, 7.094], [5.198, 3.88, 13.357], [4.381, 8.176, 10.692], [6.736, 7.377, 5.216], [0.476, 3.304, 15.257], [4.384, 8.617, 5.179], [4.37, 9.854, 7.725], [7.698, 7.638, 13.246], [10.042, 4.05, 10.266], [9.224, 4.009, 11.706], [8.979, 3.137, 5.754], [2.466, 8.224, 13.801], [10.008, 3.449, 8.789], [0.96, 10.207, 12.912], [6.302, 1.342, 13.34], [3.706, 2.787, 21.329], [2.092, 6.671, 18.401], [8.95, 1.376, 20.844], [3.709, 1.414, 22.803], [1.959, 3.905, 21.027], [3.827, 0.062, 19.068], [0.208, 2.79, 21.324], [1.745, 5.249, 16.645], [5.315, 1.364, 18.725], [3.104, 7.423, 16.687], [5.455, 1.376, 20.843], [3.704, 6.674, 22.774], [4.452, 2.228, 15.038], [8.997, 5.385, 16.932], [0.53, 5.274, 18.792], [1.962, 9.161, 21.015], [5.445, 6.521, 18.697], [3.667, 7.778, 19.213], [7.207, 4.235, 22.848], [8.531, 8.118, 17.061], [3.704, 4.232, 22.849], [0.21, 8.044, 21.295], [5.455, 5.383, 22.413], [8.955, 3.902, 21.032], [0.056, 0.14, 19.077], [3.713, 9.47, 22.833], [8.96, 0.12, 22.421], [10.499, 9.265, 17.44], [5.455, 3.902, 21.037], [0.209, 4.235, 22.842], [7.21, 8.041, 21.299], [1.925, 6.882, 15.13], [0.206, 6.674, 22.767], [5.452, 6.63, 20.821], [2.723, 1.792, 16.893], [8.787, 6.649, 18.666], [5.464, 9.159, 21.018], [1.959, 6.634, 20.817], [2.44, 4.097, 13.335], [3.538, 2.582, 19.277], [7.204, 1.416, 22.805], [0.211, 9.472, 22.833], [0.209, 1.416, 22.794], [8.887, 1.275, 18.63], [3.711, 8.042, 21.297], [7.204, 6.675, 22.776], [7.068, 3.933, 17.386], [0.429, 7.913, 15.934], [7.053, 3.06, 15.214], [7.205, 5.295, 18.888], [8.951, 6.631, 20.818], [7.214, 9.471, 22.838], [5.711, 5.483, 16.815], [3.559, 5.307, 18.643], [0.629, 2.694, 18.711], [1.958, 5.383, 22.406], [0.12, 7.828, 18.956], [7.204, 2.788, 21.33], [8.849, 2.788, 17.189], [6.919, 9.367, 16.771], [8.957, 5.382, 22.408], [1.903, 9.758, 17.504], [7.214, 7.768, 19.245], [5.462, 0.12, 22.422], [1.963, 1.378, 20.842], [0.065, 4.084, 17.144], [8.959, 9.16, 21.016], [1.962, 0.12, 22.419], [7.256, 2.588, 19.2], [2.03, 0.933, 18.721], [6.89, 9.557, 13.567], [5.508, 8.073, 17.406], [7.58, -0.044, 15.194], [8.739, 10.323, 12.659], [7.42, 1.207, 11.757], [5.437, 2.862, 17.437], [9.39, 0.327, 16.855], [8.548, 1.64, 15.527], [2.852, 0.152, 14.767], [1.052, 6.087, 9.343], [2.174, 3.978, 19.116], [5.965, 8.527, 14.96], [9.105, 6.856, 15.116], [3.812, 4.106, 16.494], [4.968, 7.031, 15.717], [3.794, 9.113, 17.698], [7.088, 0.212, 18.304], [4.829, 0.151, 16.669]]}, "run_times": ["melt and quench of 2 cells with the learned potential PET-MAD, 64 runs (160 atoms): 2,763 to 6,867 s each on 4 vCPUs (AMD EPYC).", "r²SCAN relaxation, 128 runs (160 atoms): 96 to 1,149 s each on 16 vCPUs (AMD EPYC, Intel Xeon).", "HSE06 single point, 4 runs (160 atoms): 396 to 776 s each on 16 vCPUs (AMD EPYC, Intel Xeon)."]}